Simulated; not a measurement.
{"material": "P6₃/mmc Mo₂GaC(0001) on Pm-3m PrCd(111)", "family": "joints between two conductors", "design": {"substrate": "PrCd", "film": "Mo2GaC", "fit": 1}, "method": "One abrupt interface between two stoichiometric slabs in vacuum, at 0 K, with the film strained to the substrate. Indices are on the axes of each space group's standard setting. Each crystal was relaxed beforehand in r²SCAN+rVV10 in VASP. The learned potential PET-MAD ranked its faces and endings, and with D3 chose the arrangement, and but for magnetic metals and some other magnets set the film's thinning and inner displacements and each slab's far face, which DFT holds as they are. r²SCAN+rVV10 in our DFT code (PAW, 480 eV, dipole correction) relaxed up to 6 Å on each side of the interface, and the same atoms of each slab alone, for up to three pairs of endings. The values are those of the pair with the highest work of separation less the cost of its two cuts, which is the potential's less what the bare slabs gain in DFT.", "check_against_measurements": {"summary": "The works were compared with published values for 30 pairs. The 6 pairs of solid elements, whose values rest on estimated surface energies, were 0.27 J/m² off (root mean square), but the 24 of a metal on a carbide, nitride or boride, mostly measured as liquid drops and then raised by 28% (the median by which the solid metals' calculated surface energies exceed their liquids' measured surface tensions), were 1.3 J/m² too high on average, and their differences hardly beat predicting none (1.15 against 1.26 J/m²). The work functions of 41 faces, nearly all of elements, were 0.31 eV off, and 0.11 eV too low on average. Works between other compounds, and the distance, are unchecked. About a fifth of the library was added after this comparison: most of its magnets, ordered alloys and semimetals, every crystal of over 24 atoms, and those with Pr, Nd or a noble gas.", "properties": {"work of separation": {"bar": "missed, with an error in a change of 1.18 J/m², against a bar of 0.45 and 1.44 for predicting no change", "least_change_taken_as_resolved": "1.45 J/m²"}, "contact potential": {"bar": "missed, with an error in a change of 0.41 eV, against a bar of 0.30 and 0.82 for predicting no change", "least_change_taken_as_resolved": "0.45 eV"}}}, "warnings": ["The 4f electrons of Pr are held in the core, as for a trivalent atom, by pslibrary's PAW files with an added f projector that was set by agreement with VASP.", "Nothing tests how far the two crystals would react in time, or whether this interface could be grown. Other faces, endings or oxygen contents can give very different values."], "caution": "Some of these results are doubtful; see the notes after them.", "substrate": {"formula": "PrCd", "space_group": "Pm-3m", "lattice_lengths_A": [3.85, 3.85, 3.85], "face": "(111)", "cells_in_the_ending": 1, "outer_planes_before_relaxing": "Cd, Pr at 1.1 Å, Cd at 2.2 Å", "on_the_relaxed_bare_face": "each element's outermost atom lies at a depth of 0.0 Å for Cd and 0.9 Å for Pr", "bare_work_function_eV": 3.71}, "film": {"formula": "Mo2GaC", "space_group": "P6_3/mmc", "lattice_lengths_A": [3.046, 3.046, 13.104], "face": "(0001)", "cells_in_the_ending": 1, "outer_planes_before_relaxing": "Mo, C at 1.2 Å, Mo at 2.3 Å", "on_the_relaxed_bare_face": "each element's outermost atom lies at a depth of 0.0 Å for Mo, 1.0 Å for C and 4.2 Å for Ga", "note": "The lattice lengths are the unstrained crystal's, and the bare levels the strained film's.", "bare_work_function_eV": 4.68}, "fit": "3 cells of Mo₂GaC(0001) on 1 of PrCd(111), with [01-10] along [10-1], in 25.7 Å² and 36 atoms; the film is strained by +3.2% and +3.2% in the plane and −4.2% along its normal", "values": {"work_of_separation_J_per_m2": 3.17, "shortest_distance_across_A": 2.88, "contact_potential_eV": 0.97}, "standard_errors": {"work_of_separation_J_per_m2": 0.05, "contact_potential_eV": 0.58, "shortest_distance_across_A": 0.04}, "definitions": {"work_of_separation_J_per_m2": "The energy to part the interface into two relaxed slabs, with the film still strained.", "shortest_distance_across_A": "The shortest distance between an atom of the substrate and one of the film.", "contact_potential_eV": "The film's work function less the substrate's, on the bare faces that join.", "standard_errors": "Rough allowances for tied endings, a field in a slab, charge in r²SCAN's bands or a semimetal's gap on the k-mesh. They aren't statistical, and leave out the method's own error."}, "search": ["the learned potential PET-MAD, with D3's dispersion, relaxed 32 placings of 4 pairs of endings, and has a work of separation of 3.19 J/m² for this one", "PrCd ends, before relaxing and in one cell of its face, in Cd, Pr at 1.1 Å, Cd at 2.2 Å", "Mo₂GaC ends, before relaxing and in one cell of its face, in Mo, C at 1.2 Å, Mo at 2.3 Å", "the potential has no spin, and was given La in place of Pr"], "other_endings": ["in the same DFT with PrCd ending in Pr, Cd at 1.1 Å, Pr at 2.2 Å, which ranks 0.09 J/m² behind: contact potential +2.14 eV and work of separation 3.06 J/m², with a bare work function of 2.54 eV for PrCd and Mo–Cd nearest across (its joined cell's furthest atom, of Pr, moved 0.66 Å; less sure, for a slab that may have changed form)", "in the same DFT with PrCd ending in Pr, Cd at 1.1 Å, Pr at 2.2 Å and Mo₂GaC ending in Ga, Mo at 2.1 Å, which ranks 0.15 J/m² behind: contact potential +1.99 eV and work of separation 3.04 J/m², with a bare work function of 2.54 eV for PrCd, a bare work function of 4.53 eV for Mo₂GaC and Ga–Pr nearest across (its joined cell's furthest atom, of Ga, moved 0.97 Å)", "another pair of endings ties with the first, in this ranking or in the potential's alone, so its values could have come first"], "bonding": "shortest distance across 2.88 Å (Mo–Cd, the film's atom first); contacts within 1.17 times their covalent radii and 0.7 Å of both atoms' shortest: Mo–Cd 23.4 per nm² at 2.88–3.05 Å, Mo–Pr 11.7 per nm² at 3.41 Å", "structure": {"cell_A": [[5.444, 0.0, 0.0], [-2.722, 4.715, 0.0], [0.0, 0.0, 38.4]], "symbols": "Pr Cd Pr Cd Pr Cd Pr Cd Pr Cd Pr Cd Ga Mo C Mo Ga Mo C Mo Ga Mo C Mo Ga Mo C Mo Ga Mo C Mo Ga Mo C Mo", "substrate_atoms": 12, "positions_from_the_learned_potential_A": [[2.72, 4.7, 6.86], [-0.0, 3.14, 7.9], [2.72, 1.57, 8.99], [2.72, 4.71, 10.09], [-0.0, 3.14, 11.28], [2.72, 1.57, 12.42], [-0.0, 0.0, 13.53], [0.0, 3.15, 14.64], [2.72, 1.58, 15.69], [2.72, 4.7, 18.54], [-0.01, 3.12, 18.2], [2.72, 1.55, 18.84], [-2.71, 4.69, 31.54], [4.54, 1.54, 29.5], [0.91, 1.54, 28.38], [2.73, 4.69, 27.26], [4.54, 1.54, 25.26], [2.73, 4.69, 23.26], [0.92, 1.56, 22.1], [-0.87, 1.52, 21.04], [2.74, 1.55, 31.54], [1.82, 3.12, 29.5], [3.63, 3.12, 28.38], [2.73, 1.54, 27.26], [1.82, 3.12, 25.26], [2.73, 1.55, 23.24], [3.65, 3.1, 22.1], [1.83, 3.15, 21.04], [0.02, 3.12, 31.54], [-0.9, 4.69, 29.5], [0.91, 4.69, 28.38], [0.0, 3.12, 27.26], [-0.9, 4.69, 25.26], [0.01, 3.12, 23.25], [0.89, 4.69, 22.1], [-0.93, 4.68, 21.04]], "relaxed_positions_A": [[2.72, 4.7, 6.86], [-0.0, 3.14, 7.9], [2.72, 1.57, 8.99], [2.72, 4.71, 10.09], [-0.0, 3.14, 11.28], [2.72, 1.57, 12.42], [0.0, 0.0, 13.53], [-0.01, 3.15, 14.56], [2.73, 1.57, 15.64], [2.73, 4.7, 18.53], [0.0, 3.13, 18.12], [2.73, 1.55, 18.77], [-2.71, 4.7, 31.51], [4.54, 1.55, 29.47], [0.91, 1.55, 28.35], [2.73, 4.69, 27.22], [4.54, 1.55, 25.22], [2.72, 4.7, 23.23], [0.92, 1.56, 22.07], [-0.89, 1.53, 21.0], [2.74, 1.55, 31.51], [1.82, 3.12, 29.47], [3.63, 3.12, 28.35], [2.73, 1.55, 27.22], [1.82, 3.12, 25.22], [2.73, 1.55, 23.22], [3.64, 3.11, 22.07], [1.82, 3.14, 21.0], [0.01, 3.13, 31.51], [-0.9, 4.69, 29.47], [0.91, 4.69, 28.35], [0.0, 3.12, 27.22], [-0.9, 4.69, 25.22], [0.0, 3.12, 23.22], [0.89, 4.69, 22.07], [-0.93, 4.69, 21.0]], "largest_force_eV_per_A": 0.024}, "notes_on_the_results": {"warnings": ["The joined cell has rearranged, moving an atom of Cd in PrCd by 1.7 Å, and another search could end elsewhere."]}, "run_times": ["structure search with the learned potential PET-MAD and D3 (36 atoms): 79 s on 16 vCPUs (Intel Xeon).", "r²SCAN+rVV10 relaxation of a slab in our DFT code, 7 runs (12 to 36 atoms): 22 to 105 s each on 16 vCPUs (AMD EPYC, Intel Xeon).", "r²SCAN+rVV10 single point of a slab in our DFT code, 7 runs (12 to 36 atoms): 14 to 171 s each on 16 vCPUs (AMD EPYC, Intel Xeon)."]}